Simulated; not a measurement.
{"formula": "CaNiCuGa", "space_group": "R3m", "property": "plasma frequency and Fermi velocity", "method": {"name": "r²SCAN", "program": "The DFT code and BoltzTraP2 26.3.1", "known_error": "In our tests on 28 metals, its plasma frequencies missed the measured ones by 13% in the median and were mostly too high, most of all in the magnets Fe and FeSn, at 1.7 and 2.6 times the measured."}, "notes": ["BoltzTraP2 interpolated the bands from 299 irreducible k-points. The sums over the Fermi surface are at 300 K, without spin–orbit coupling. The plasma frequency is Drude's, unscreened. All electrons are taken to have one mean free path λ, which isn't calculated. Correlations that make electrons heavier are left out."], "values": {"plasma_frequency_eV": 5.93, "rms_fermi_velocity_1e5_m_per_s": 7.31, "resistivity_times_mean_free_path_1e-16_ohm_m2": 10.8, "lowest_plasma_frequency_eV": 3.31, "highest_plasma_frequency_eV": 6.87, "resistivity_times_mean_free_path_along_best_axis_1e-16_ohm_m2": 8.25, "resistivity_times_mean_free_path_along_worst_axis_1e-16_ohm_m2": 27.8}, "structure": {"cell": {"a": 4.147, "c": 14.772}, "sites": [["Ca", "3a", 0, 0, 0], ["Ni", "3a", 0, 0, 0.1884], ["Cu", "3a", 0, 0, 0.8094], ["Ga", "3a", 0, 0, 0.5088]], "relaxed_in": "r²SCAN", "starting_structure": "a calculated one from the Alexandria database"}, "ground_state": {"method": "r²SCAN", "program": "dft", "energy_above_hull_meV_per_atom": 48, "magnetic_order": "none"}, "notes_on_the_results": {"notes": ["The plasma frequency is 6.87 eV in the ab plane and 3.31 along c, with a root mean square of 5.93. On their own k-mesh, these sums have 0.46 states per eV and atom at the Fermi level.", "The resistivity times λ is 8.25 × 10⁻¹⁶ Ω m² in the ab plane and 27.8 along c, with a harmonic mean of 10.8."]}, "run_times": {"this_property": ["r²SCAN single point with band energies, 3 runs (4 atoms, 675 k-points): from 16 s (bands at 146 k-points) to 26 s (bands at 320 k-points) on 4 vCPUs (AMD EPYC), summing to 65 s.", "BoltzTraP2, band interpolation and Boltzmann transport, 2 runs (4 atoms, 4 bands): 9 s (299 irreducible k-points) and 11 s (146 irreducible k-points) on 4 vCPUs (AMD EPYC).", "Together these used 5.7 vCPU-minutes."]}}